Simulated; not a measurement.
{"subject": "A step of wet etching: the Si–O bond of Si(CH₃)₂F–OSiH₃, attacked in water by H₃PO₄, with 3 further water molecules", "context": "The cluster is a free molecule that stands for one site of a low-k organosilicate, with no lattice to hold it. The etchant is met in hot phosphoric acid. Clusters and etchants are crossed systematically, so this needn't be a workable etch, and one step's rate isn't a film's etch rate.", "cluster_smiles": "C[Si:1](C)(F)[O:2][SiH3]", "etchant_smiles": "[OH:3]P(O)(O)=O", "numbered_atoms": "1 is the centre, 2 leaves it, and 3 or an atom like it attacks. Protons on N, O, S and halogens are free to move, so the names are of the starting forms.", "total_charge": 0, "method": {"search": "A learned potential (OrbMol-v2), with a correction for the solvent that we fitted to DFT, searched at random for the complexes, intermediates and saddles, with protons passing directly or by way of the other molecules. It kept only paths on which the named etchant breaks the named bond, though a water may bind the centre too, and which leave the cluster's other bonds whole. So an attack by another of the molecules, on another bond or on a capping group may be faster. Most of that search ran on a quicker network that we taught to copy the potential, which then refined the lowest. All structures are closed shells, so no path by way of radicals, or of the solid's own electrons and holes, was searched.", "structures_and_vibrations": "B3LYP-D4 in PySCF, in a C-PCM continuum of water with SMD's radii (but at least 2 Å for metals), then converged the lowest candidates, followed each saddle downhill to both its ends by relaxations in short steps, and gave the vibrations, by differences of its forces. Its basis is def2-SVP on H to F, and def2-TZVP on heavier atoms without the main groups' f functions, with diffuse functions on N, chalcogens and halogens. Every structure, vibration and energy here is from DFT or beyond. ", "energies": "Final energies are single points by PySCF, in the def2-TZVPD basis with density fitting, in SMD's continuum of water at 25 °C, with SMD18's radii for Br and I and at least 2 Å for each metal. Elements past Kr have def2's scalar-relativistic core potentials, and there is no other relativity, no spin–orbit coupling and no counterpoise correction. The second continuum is C-PCM, with 1.2 times the van der Waals radii (1.32 Å for H, and at least 2.4 Å for metals) and no surface tensions. The values in a vacuum are on the same structures. There most ions with two or more negative charges don't bind their last electrons, which only the basis holds in. CCSD(T) is a composite estimate of its basis limit in a vacuum, with ωB97M-V's solvation energy added: Hartree–Fock in quadruple zeta, MP2's correlation extrapolated from triple and quadruple zeta (both by PySCF), and Psi4's DLPNO-CCSD(T) less its local MP2 in triple zeta, with its normal cut-offs, but for a tight one on pairs and looser ones on triples. The bases are jun-cc-pV(n+d)Z for H, B to F and Al to Cl, cc-pwCVnZ for the d block, and aug-cc-pwCVnZ less its highest diffuse shell for the heavier p block, with core potentials from Cu on. The d block's outer cores and the heavier p block's d shells are correlated, and other cores are frozen. On 14 small reactions of ours, the local approximation was 0.014 eV (0.6% of their mean size) from canonical CCSD(T) on average, and at most 0.04 eV (3%), and bound every complex a little too weakly.", "charges_and_bond_orders": "Charges, Wiberg's bond orders (both in intrinsic atomic orbitals) and frontier levels are ωB97M-V's in SMD. Atoms are numbered by their lines in that point's own structure, and angles are in degrees.", "free_energies": "A free energy adds to each method's energy the zero-point and thermal terms of a rigid rotor and harmonic oscillator, with Grimme's free-rotor entropy for soft modes, at 1 mol/L. Each state is the lowest arrangement that was found for it, with no symmetry number or entropy of conformers, so values are for one bond. Changes of conformer and of hydrogen bonds, the moves of protons away from an intermediate's centre or within the reactants' and products' complexes, and a metal's uptake of water are all taken to be fast.", "barriers_and_rates": "The barrier is the largest rise in free energy along the path, from the separate reactants, their complex, or any intermediate that is reached before that rise's top. B3LYP-D4, with estimated thermal terms, judges which minima off the path are so reached. But where such a minimum seemed deep enough to raise the barrier, and its way in lay within about 30 kJ/mol of that top, ωB97M-V at 25 °C settles it for all methods. Every method's barrier is along the path that is lowest by ωB97M-V, which needn't be its own lowest. Rates are Eyring's, with no tunnelling or recrossing. The continuum is that of pure water at 25 °C at every temperature, which is a rough stand-in for a hot or concentrated bath, and its own entropy is counted in the energy. Bringing molecules together costs a gas's entropy here, so a barrier from the separate reactants probably grows too fast with temperature, by roughly 15 kJ/mol in 100 K, and these rates give no reliable activation energy."}, "known_errors": "These calculations missed their check against measurements, in every method. On 31 measured rates of molecules in water, ωB97M-V's barriers are 13 kJ/mol (17%) off on average, which is over a hundredfold in rate. It orders 49 of 53 clearly different pairs of molecules' rates rightly, but its differences are about as far off as the measured ones are large. Against 19 etch rates of Si, Ge and their compounds, each taken as one site's barrier, it's 27 kJ/mol (30%) off, and orders only 16 of 21 clear pairs rightly, so it doesn't predict selectivities. Its 22 activation energies are 30 kJ/mol (51%) too low on average. No molecule tested an oxidation, fluoride's attack on Si, or any bond of Si or Ge but Si–O, and nothing tested HfO₂, ZrO₂, a low-k film or any III–V compound but AlN. For Si–O bonds, ωB97M-V's barriers are 13 kJ/mol (19%) too high on average for four methylsiloxanes with H₃O⁺ and OH⁻, but 30 (30%) too low against six etch rates of silica. In our own tests, three new searches in place of the one, with an earlier and less thorough way of following them up, moved 102 barriers by 4 kJ/mol (6%) on average, 13 of them by over 10, and by at most 26. Converging and vibrating the structures again in a triple-zeta basis on every atom moved 21 smaller cases' barriers by 1.2 kJ/mol (1.4%) on average, and by at most 4. The forces leave out the grid's response. Adding it, on a finer grid, moved 34 structures' free energies by 0.3 kJ/mol on average (0.4% of a typical barrier), and by at most 3.", "separate_reactants": {"about": "The zero of every level is the cluster alone at 1 mol/L, and the etchant together with its waters at 1 mol/L, each in the continuum.", "cluster": {"centre": "Si2", "centre's_charge": 1.8, "centre's_neighbours": [{"atoms": "Si2–O5", "group": "O(Si), which leaves", "length_ang": 1.638, "bond_order": 0.74, "charge": -1.01, "hydrogen_bonds_accepted": 0}, {"atoms": "Si2–C1", "group": "CH₃", "length_ang": 1.844, "bond_order": 0.83, "charge": -0.94, "angle_from_the_leaving_atom": 110}, {"atoms": "Si2–C3", "group": "CH₃", "length_ang": 1.846, "bond_order": 0.82, "charge": -0.94, "angle_from_the_leaving_atom": 111}, {"atoms": "Si2–F4", "group": "F", "length_ang": 1.638, "bond_order": 0.61, "charge": -0.6, "hydrogen_bonds_accepted": 0, "angle_from_the_leaving_atom": 105}], "highest_filled_eV": -10.592, "lowest_empty_eV": 0.923}, "etchant_with_its_waters": {"molecules": "H₃PO₄ + 3 H₂O", "highest_filled_eV": -11.023, "imaginary_modes_counted_as_real_per_cm": ["14i"]}}, "mechanism": "associative: the centre takes a new group, and the bond breaks afterwards", "lowest_path_found": [{"point": "the reactants' complex", "molecules": "Si₂C₂H₉OF + H₃PO₄ + 3 H₂O", "free_energy_at_25_C_kJ_per_mol": {"ωB97M-V": 29.8, "PBE0-D3(BJ)": 25.0, "r²SCAN-D4": 25.4, "LC-ωPBE-D3(BJ)": 28.2, "ωB97M-V in C-PCM": 32.3}, "energy_without_thermal_terms_by_ωB97M-V_kJ_per_mol": -32.1, "centre": "Si2", "centre's_charge": 1.77, "centre's_neighbours": [{"atoms": "Si2–O5", "group": "O(Si), which leaves", "length_ang": 1.66, "bond_order": 0.71, "charge": -0.99, "hydrogen_bonds_accepted": 1}, {"atoms": "Si2–C1", "group": "CH₃", "length_ang": 1.838, "bond_order": 0.85, "charge": -0.93, "angle_from_the_leaving_atom": 109}, {"atoms": "Si2–C3", "group": "CH₃", "length_ang": 1.84, "bond_order": 0.84, "charge": -0.93, "angle_from_the_leaving_atom": 111}, {"atoms": "Si2–F4", "group": "F", "length_ang": 1.646, "bond_order": 0.59, "charge": -0.57, "hydrogen_bonds_accepted": 1, "angle_from_the_leaving_atom": 104}]}, {"point": "saddle 1", "what": "Between the two ends of its descents, Si2–O11 forms.", "unstable_mode_per_cm": "67i", "that_mode_mostly_changes": ["Si2–O11"], "free_energy_at_25_C_kJ_per_mol": {"ωB97M-V": 75.4, "PBE0-D3(BJ)": 76.3, "r²SCAN-D4": 73.4, "LC-ωPBE-D3(BJ)": 75.5, "ωB97M-V in C-PCM": 87.6}, "energy_without_thermal_terms_by_ωB97M-V_kJ_per_mol": 6.0, "note": "By ωB97M-V, with the thermal terms, it lies under a neighbouring minimum, and so is no barrier from that side.", "centre": "Si2", "centre's_charge": 1.72, "centre's_neighbours": [{"atoms": "Si2–O5", "group": "O(Si), which leaves", "length_ang": 1.7, "bond_order": 0.66, "charge": -0.98, "hydrogen_bonds_accepted": 2}, {"atoms": "Si2–C1", "group": "CH₃", "length_ang": 1.86, "bond_order": 0.83, "charge": -0.9, "angle_from_the_leaving_atom": 115}, {"atoms": "Si2–C3", "group": "CH₃", "length_ang": 1.859, "bond_order": 0.83, "charge": -0.9, "angle_from_the_leaving_atom": 116}, {"atoms": "Si2–F4", "group": "F", "length_ang": 1.696, "bond_order": 0.52, "charge": -0.62, "hydrogen_bonds_accepted": 0, "angle_from_the_leaving_atom": 94}, {"atoms": "Si2–O11", "group": "O(P)", "length_ang": 2.269, "bond_order": 0.21, "charge": -1.03, "hydrogen_bonds_accepted": 0, "angle_from_the_leaving_atom": 83}]}, {"point": "intermediate 1", "what": "an adduct", "molecules": "Si₂C₂H₁₁PO₅F⁻ + H₃O⁺ + 2 H₂O", "free_energy_at_25_C_kJ_per_mol": {"ωB97M-V": 77.8, "PBE0-D3(BJ)": 78.3, "r²SCAN-D4": 75.6, "LC-ωPBE-D3(BJ)": 76.9, "ωB97M-V in C-PCM": 89.1}, "energy_without_thermal_terms_by_ωB97M-V_kJ_per_mol": 2.9, "centre": "Si2", "centre's_charge": 1.7, "centre's_neighbours": [{"atoms": "Si2–O5", "group": "O(Si), which leaves", "length_ang": 1.718, "bond_order": 0.64, "charge": -0.98, "hydrogen_bonds_accepted": 2}, {"atoms": "Si2–C1", "group": "CH₃", "length_ang": 1.868, "bond_order": 0.82, "charge": -0.9, "angle_from_the_leaving_atom": 117}, {"atoms": "Si2–C3", "group": "CH₃", "length_ang": 1.866, "bond_order": 0.82, "charge": -0.9, "angle_from_the_leaving_atom": 117}, {"atoms": "Si2–F4", "group": "F", "length_ang": 1.733, "bond_order": 0.48, "charge": -0.64, "hydrogen_bonds_accepted": 0, "angle_from_the_leaving_atom": 90}, {"atoms": "Si2–O11", "group": "O(P)", "length_ang": 2.021, "bond_order": 0.33, "charge": -1.0, "hydrogen_bonds_accepted": 0, "angle_from_the_leaving_atom": 85}]}, {"point": "saddle 2", "what": "Between the two ends of its descents, Si2–O5 breaks, H25 moves from O12 to O7, H26 moves from O10 to O5 and H28 moves from O14 to O12.", "unstable_mode_per_cm": "723i", "that_mode_mostly_changes": ["O5–H26", "O10–H26"], "free_energy_at_25_C_kJ_per_mol": {"ωB97M-V": 89.8, "PBE0-D3(BJ)": 82.4, "r²SCAN-D4": 78.4, "LC-ωPBE-D3(BJ)": 86.0, "ωB97M-V in C-PCM": 96.0}, "energy_without_thermal_terms_by_ωB97M-V_kJ_per_mol": 26.3, "centre": "Si2", "centre's_charge": 1.7, "centre's_neighbours": [{"atoms": "Si2–O5", "group": "O(Si), which leaves", "length_ang": 1.986, "bond_order": 0.36, "charge": -0.94, "hydrogen_bonds_accepted": 1}, {"atoms": "Si2–C1", "group": "CH₃", "length_ang": 1.864, "bond_order": 0.82, "charge": -0.91, "angle_from_the_leaving_atom": 90}, {"atoms": "Si2–C3", "group": "CH₃", "length_ang": 1.865, "bond_order": 0.83, "charge": -0.9, "angle_from_the_leaving_atom": 90}, {"atoms": "Si2–F4", "group": "F", "length_ang": 1.785, "bond_order": 0.43, "charge": -0.61, "hydrogen_bonds_accepted": 1, "angle_from_the_leaving_atom": 173}, {"atoms": "Si2–O11", "group": "O(P)", "length_ang": 1.701, "bond_order": 0.65, "charge": -0.97, "hydrogen_bonds_accepted": 0, "angle_from_the_leaving_atom": 86}], "other_changing_bonds": [{"atoms": "O5–H26", "length_ang": 1.229, "bond_order": 0.39}, {"atoms": "O10–H26", "length_ang": 1.186, "bond_order": 0.44}, {"atoms": "O12–H28", "length_ang": 1.461, "bond_order": 0.23}, {"atoms": "O14–H28", "length_ang": 1.053, "bond_order": 0.6}]}, {"point": "the products' complex", "molecules": "SiC₂H₈PO₄F + SiH₄O + 3 H₂O", "free_energy_at_25_C_kJ_per_mol": {"ωB97M-V": 25.6, "PBE0-D3(BJ)": 17.3, "r²SCAN-D4": 17.4, "LC-ωPBE-D3(BJ)": 23.0, "ωB97M-V in C-PCM": 25.6}, "energy_without_thermal_terms_by_ωB97M-V_kJ_per_mol": -35.6, "centre": "Si2", "centre's_charge": 1.79, "centre's_neighbours": [{"atoms": "Si2–O5", "group": "OH(Si), which leaves", "length_ang": 4.276, "bond_order": 0, "charge": -0.9, "hydrogen_bonds_accepted": 1}, {"atoms": "Si2–C1", "group": "CH₃", "length_ang": 1.839, "bond_order": 0.84, "charge": -0.93}, {"atoms": "Si2–C3", "group": "CH₃", "length_ang": 1.837, "bond_order": 0.85, "charge": -0.93}, {"atoms": "Si2–F4", "group": "F", "length_ang": 1.629, "bond_order": 0.62, "charge": -0.58, "hydrogen_bonds_accepted": 0}, {"atoms": "Si2–O11", "group": "O(P)", "length_ang": 1.67, "bond_order": 0.68, "charge": -0.96, "hydrogen_bonds_accepted": 0}]}], "barrier": {"at_25_C_kJ_per_mol": {"ωB97M-V": 89.8, "PBE0-D3(BJ)": 82.4, "r²SCAN-D4": 78.4, "LC-ωPBE-D3(BJ)": 86.0, "ωB97M-V in C-PCM": 96.0}, "range_over_the_methods_kJ_per_mol": 17.6, "that_range_as_percent_of_ωB97M-V's_barrier": 20, "by_ωB97M-V_it_runs": "from the separate reactants to saddle 2", "its_parts_by_ωB97M-V_kJ_per_mol": {"energy_in_a_vacuum": -6.5, "the_continuum": 32.9, "zero_point_energy": 2.0, "thermal_enthalpy": -5.1, "minus_T_times_entropy": 66.5}, "the_same_rise_by_the_structures'_B3LYP-D4_kJ_per_mol": 83.9}, "rates": [{"celsius": 25, "barrier_by_ωB97M-V_kJ_per_mol": 89.8, "log10_of_the_rate_per_second_with_1_mol_per_L_of_etchant": {"ωB97M-V": -2.9, "PBE0-D3(BJ)": -1.6, "r²SCAN-D4": -0.9, "LC-ωPBE-D3(BJ)": -2.3, "ωB97M-V in C-PCM": -4.0}, "log10_of_the_dilute_rate_constant_from_the_separate_reactants_by_ωB97M-V_L_per_mol_s": -2.9}, {"celsius": 80, "barrier_by_ωB97M-V_kJ_per_mol": 102.0, "log10_of_the_rate_per_second_with_1_mol_per_L_of_etchant": {"ωB97M-V": -2.2, "PBE0-D3(BJ)": -1.1, "r²SCAN-D4": -0.5, "LC-ωPBE-D3(BJ)": -1.6, "ωB97M-V in C-PCM": -3.1}}, {"celsius": 160, "barrier_by_ωB97M-V_kJ_per_mol": 119.6, "log10_of_the_rate_per_second_with_1_mol_per_L_of_etchant": {"ωB97M-V": -1.5, "PBE0-D3(BJ)": -0.6, "r²SCAN-D4": -0.1, "LC-ωPBE-D3(BJ)": -1.0, "ωB97M-V in C-PCM": -2.2}}], "net_reaction": {"about": "That bond's reaction with the neutral reagent, between separate molecules in the continuum with no explicit water, each at 1 mol/L but for water, which is pure. Against eight measured equilibria, ωB97M-V's net reactions are 28 kJ/mol (109%) too favourable for the four in which HF replaces a borate's OH, and 6 (47%) off on average for the rest.", "smiles": "C[Si](C)(F)O[SiH3] + O=P(O)(O)O >> C[Si](C)(F)OP(=O)(O)O + O[SiH3]", "free_energy_at_25_C_kJ_per_mol": {"ωB97M-V": 7.4, "PBE0-D3(BJ)": 7.5, "r²SCAN-D4": 8.3, "LC-ωPBE-D3(BJ)": 6.9, "CCSD(T)": 8.3, "ωB97M-V in C-PCM": 9.9}, "energy_without_thermal_terms_by_ωB97M-V_kJ_per_mol": 3.2}, "other_saddles_or_held_points": {"about": "These are the structures' own B3LYP-D4 energies, with no thermal terms, above the reactants' complex. None is on the paths above.", "list": [{"between": ["the products' complex", "an adduct"], "is_a_saddle": true, "energy_kJ_per_mol": 61.2, "changing_bonds_ang": ["Si–O 2.36"]}, {"between": ["the reactants' complex", "an adduct"], "is_a_saddle": true, "energy_kJ_per_mol": 65.3, "changing_bonds_ang": ["Si–O 1.86", "O–H 1.17", "O–H 1.55", "O–H 1.26", "O–H 1.02"]}, {"between": ["the reactants' complex", "the products' complex"], "is_a_saddle": true, "energy_kJ_per_mol": 84.1, "changing_bonds_ang": ["Si–O 2.17", "O–H 1.53", "O–H 1.03", "O–H 1.10", "O–H 1.34"]}]}, "starts_in_the_search": 9910, "series": ["Si–OSiH₃, with F or CH₃ on the centre, in which what changes is the number of CH₃ groups on the centre", "Si(CH₃)₂F–OSiH₃ with each etchant"], "structures_ang": {"the separate cluster": ["C 0.854 1.786 1.025", "Si 0.630 0.085 0.349", "C -0.235 -1.114 1.454", "F 2.125 -0.522 0.061", "O -0.094 0.168 -1.118", "Si -0.979 -0.533 -2.313", "H -0.127 2.251 1.215", "H 1.411 1.756 1.975", "H 1.407 2.421 0.315", "H 0.296 -1.211 2.414", "H -0.294 -2.110 0.986", "H -1.261 -0.769 1.661", "H -0.070 -1.138 -3.316", "H -1.860 -1.585 -1.748", "H -1.803 0.515 -2.959"], "the reactants' complex": ["C -1.387 -2.555 -1.154", "Si 0.396 -2.508 -0.713", "C 1.549 -3.488 -1.760", "F 0.535 -3.083 0.824", "O 0.883 -0.926 -0.593", "Si 2.288 -0.078 -0.273", "O -1.196 0.848 -0.741", "P -1.573 1.374 0.708", "O -2.117 0.177 1.552", "O -0.230 1.764 1.417", "O -2.576 2.457 0.561", "O -0.463 -1.333 2.823", "O 0.917 3.828 0.414", "O -1.491 4.829 -0.347", "H -1.740 -3.598 -1.194", "H -1.550 -2.097 -2.143", "H -1.990 -2.007 -0.413", "H 2.581 -3.433 -1.378", "H 1.539 -3.104 -2.793", "H 1.240 -4.545 -1.781", "H 2.098 1.288 -0.800", "H 2.520 -0.050 1.188", "H 3.420 -0.748 -0.952", "H -0.470 0.176 -0.753", "H -0.073 -2.010 2.240", "H 0.267 2.571 1.017", "H -1.435 -0.421 2.022", "H 0.291 -0.806 3.133", "H -1.977 4.035 -0.017", "H 1.426 3.578 -0.373", "H 0.112 4.301 0.074", "H -1.797 5.563 0.207"], "saddle 1": ["C -0.094 -0.786 -2.873", "Si -0.272 0.561 -1.604", "C 1.134 1.615 -1.000", "F -1.072 1.716 -2.553", "O -1.579 0.378 -0.531", "Si -3.112 1.038 -0.658", "O 0.769 -2.470 1.836", "P 0.224 -2.195 0.460", "O 0.551 -3.517 -0.381", "O -1.375 -2.138 0.498", "O 0.712 -0.951 -0.227", "O -0.851 1.025 2.208", "O 1.173 -0.316 3.083", "O 3.288 0.649 1.930", "H -0.412 -0.440 -3.868", "H -0.711 -1.656 -2.596", "H 0.950 -1.129 -2.932", "H 1.019 1.818 0.076", "H 1.167 2.576 -1.535", "H 2.096 1.098 -1.138", "H -3.882 0.448 0.461", "H -3.064 2.509 -0.509", "H -3.741 0.666 -1.944", "H 1.030 -1.240 2.617", "H 0.273 -3.470 -1.312", "H -1.669 -1.258 0.161", "H -0.997 0.751 1.280", "H -0.682 1.980 2.165", "H 2.009 0.087 2.665", "H 0.385 0.258 2.772", "H 3.033 0.995 1.059", "H 3.697 1.400 2.390"], "intermediate 1": ["C 0.393 -0.866 -2.811", "Si 0.033 0.453 -1.538", "C 1.313 1.620 -0.842", "F -0.640 1.591 -2.659", "O -1.479 0.365 -0.728", "Si -2.919 1.066 -1.207", "O 0.555 -2.306 1.962", "P 0.141 -2.098 0.535", "O 0.614 -3.413 -0.236", "O -1.444 -2.081 0.384", "O 0.672 -0.844 -0.125", "O -1.165 1.168 2.033", "O 0.732 -0.106 3.212", "O 2.922 1.033 2.426", "H 0.288 -0.490 -3.839", "H -0.306 -1.710 -2.683", "H 1.410 -1.265 -2.678", "H 1.421 2.528 -1.451", "H 2.292 1.120 -0.772", "H 1.023 1.920 0.178", "H -3.917 0.584 -0.222", "H -2.854 2.543 -1.142", "H -3.319 0.617 -2.559", "H 0.692 -1.035 2.756", "H 0.412 -3.416 -1.189", "H -1.717 -1.213 -0.009", "H -1.224 0.835 1.113", "H -2.026 0.966 2.432", "H 1.605 0.331 2.918", "H -0.029 0.429 2.778", "H 3.691 0.443 2.483", "H 2.830 1.232 1.479"], "saddle 2": ["C 2.208 0.811 0.594", "Si 1.146 -0.460 -0.262", "C 1.790 -1.918 -1.230", "F 0.889 -1.422 1.219", "O 1.189 0.640 -1.915", "Si 2.353 0.896 -3.057", "O -2.932 0.368 -0.728", "P -1.552 0.930 -0.653", "O -1.417 2.045 0.469", "O -1.013 1.591 -1.934", "O -0.536 -0.204 -0.271", "O -3.156 -1.879 0.721", "O -1.859 1.137 2.970", "O -1.373 -1.396 2.425", "H 2.487 0.508 1.613", "H 3.126 1.003 0.018", "H 1.659 1.765 0.652", "H 1.939 -2.805 -0.598", "H 1.082 -2.173 -2.034", "H 2.753 -1.677 -1.709", "H 2.276 -0.119 -4.138", "H 3.697 0.827 -2.435", "H 2.145 2.242 -3.648", "H -1.262 1.549 3.617", "H -3.165 -1.059 0.155", "H 0.101 1.196 -2.040", "H -1.631 1.739 1.393", "H -2.125 -1.631 1.726", "H -1.536 -0.439 2.698", "H -2.756 1.283 3.315", "H -4.037 -1.935 1.125", "H -0.488 -1.416 1.943"], "the products' complex": ["C -1.957 -0.628 0.576", "Si -1.338 -0.493 -1.150", "C -2.227 -1.475 -2.424", "F -1.372 1.075 -1.588", "O 0.838 2.722 0.640", "Si -0.465 3.397 1.406", "O 2.493 0.213 -1.618", "P 1.657 -0.578 -0.570", "O 1.448 0.137 0.727", "O 2.425 -1.924 -0.459", "O 0.274 -0.915 -1.248", "O 0.674 -1.413 2.867", "O 1.566 -3.478 1.362", "O 1.759 2.642 -1.919", "H -1.853 -1.667 0.930", "H -1.395 0.027 1.257", "H -3.023 -0.353 0.619", "H -3.290 -1.184 -2.459", "H -1.786 -1.318 -3.421", "H -2.172 -2.548 -2.182", "H -0.410 4.848 1.114", "H -1.745 2.837 0.907", "H -0.388 3.171 2.872", "H 2.197 1.190 -1.777", "H 1.029 1.750 0.745", "H 2.073 -2.585 0.259", "H -0.291 -1.366 2.947", "H 0.898 -0.775 2.149", "H 0.832 -4.028 1.047", "H 1.160 -2.823 1.991", "H 1.349 2.821 -1.037", "H 1.037 2.720 -2.562"]}, "run_times": ["search by a learned potential (OrbMol-v2) plus a model of solvation (32 atoms): 655 s on 32 vCPUs (AMD EPYC).", "convergence of saddles, with the descents to their ends, by B3LYP-D4 in C-PCM water, in PySCF, 6 runs (32 atoms): 693 to 1,939 s each on 16 vCPUs (AMD EPYC, Intel Xeon).", "relaxation of the lowest candidates by B3LYP-D4 in C-PCM water, in PySCF, 3 runs (32 atoms): 472 to 695 s each on 16 vCPUs (AMD EPYC).", "vibrations by B3LYP-D4 in C-PCM water, in PySCF, 5 runs (32 atoms): 739 to 1,220 s each on 32 vCPUs (AMD EPYC, Intel Xeon).", "def2-TZVPD single points in PySCF, in four functionals in SMD water, and in ωB97M-V also in C-PCM and a vacuum, 9 runs (32 atoms): 693 to 1,157 s each on 8 vCPUs (AMD EPYC, Intel Xeon).", "search by a learned potential (OrbMol-v2) plus a model of solvation, 3 runs (15 to 17 atoms): 131 to 428 s each on 16 vCPUs (AMD EPYC, Intel Xeon).", "relaxation of the lowest candidates by B3LYP-D4 in C-PCM water, in PySCF, 4 runs (6 to 17 atoms): 17 to 276 s each on 4 vCPUs (AMD EPYC).", "vibrations by B3LYP-D4 in C-PCM water, in PySCF, 3 runs (15 to 17 atoms): 158 to 297 s each on 16 vCPUs (AMD EPYC).", "search by a learned potential (OrbMol-v2) plus a model of solvation, 2 runs (6 to 8 atoms): 18 to 161 s each on 4 vCPUs (AMD EPYC).", "vibrations by B3LYP-D4 in C-PCM water, in PySCF, 2 runs (6 to 8 atoms): 21 to 79 s each on 4 vCPUs (AMD EPYC).", "relaxation of the lowest candidates by B3LYP-D4 in C-PCM water, in PySCF (17 atoms): 249 s on 8 vCPUs (Intel Xeon).", "def2-TZVPD single points in PySCF, in four functionals in SMD water, and in ωB97M-V also in C-PCM and a vacuum, 5 runs (6 to 17 atoms): 39 to 398 s each on 4 vCPUs (AMD EPYC, Intel Xeon)."]}